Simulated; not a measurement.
{"conductor": "Ta (bcc)", "boundary": "Σ3 (33-2)/(-1 -1 14)[1-10] asymmetric tilt boundary", "disorientation_deg": 60.0, "series": ["The resistance of grain boundaries in Ta (bcc): the misorientation of the (111) twin, on other planes through [1-10]", "The resistance of the Σ3 (33-2)/(-1 -1 14)[1-10] asymmetric tilt boundary in cubic conductors"], "method": "Landauer transmission at zero bias between two semi-infinite perfect crystals, from plane-wave PAW DFT in our DFT code, in r²SCAN, PBEsol, LAK (the meta-GGA of Lebeda, Aschebrock and Kümmel) and PBEsol+SOC (with spin–orbit coupling), all on one structure. The junction's potential comes from a slab of 210 atoms, with about 15 Å or more of each crystal, k-points that span 38 Å or more, a Gaussian smearing of 0.1 eV and no search for lower electronic states. Each crystal's potential comes from a bulk run of its own. The plane waves fade out smoothly around 330 eV in r²SCAN, 300 eV in PBEsol, 570 eV in LAK and 300 eV in PBEsol+SOC. The conductance per area, G, is averaged over the electrons' energies at 300 K, with the atoms at rest, and is summed over 136 inequivalent k-points in r²SCAN, which the program refined. With G₁ and G₂ the perfect crystals' ballistic conductances, the specific resistance is 1/G − (1/G₁ + 1/G₂)/2, a formula that takes the arriving electrons' directions to be randomised. 1 fΩ m² is 10⁻¹⁵ Ω m². In r²SCAN, PBEsol, LAK and PBEsol+SOC we left out the program's second self-consistent run, at 300 K and on refined k-points.", "structure_found_by": "The clean boundary is flat, ordered and at 0 K. 1,190 trials on interatomic potentials, ranked by the learned potential PET-MAD, proposed its forms. r²SCAN relaxed the best in a periodic bicrystal, whose boundaries are about 14 Å apart, and this is the lowest that ended soundly, or the simplest that ties with it. It was then set between two perfect crystals at r²SCAN's lattice, which were held at the offset of that bicrystal's grains, and r²SCAN relaxed the 20 Å between them again, in a slab with about 7 Å or more of each.", "tests": "On 15 ordered grain boundaries in 11 conductors, 25 Å of each crystal in the slab changed the resistance by at most 0.5%. Relaxing a region about 10 Å thicker around each of those boundaries changed its resistance by at most 2%. As a second code, SIESTA with TBtrans repeated 200 of our smaller ordered boundaries in PBEsol, on the same structures and by the same formula. Of those, 95 had a guest, and 183 were drawn at random. It gave no result on 2 more. Our DFT code's whole resistance differed from SIESTA's by a median 1.3%, and by at most 20%.", "lab_check": "This method missed its lab check. As a share of what measured polycrystals show for each boundary crossed, which is itself uncertain by up to twofold, the median resistance of clean coincidence boundaries was about 90% in Al, 20% in Cu and 20% in Ni. Against less certain measurements it was about 50% in Au and 80% in Mo. Aluminium's coherent twin resisted 9 times as much as in its one measurement, in each of two programs. Earlier studies by this method missed too, as real boundaries in bulk metals resisted more than the calculated ones.", "results": {"r²SCAN": {"specific_resistance_fOhm_m2": 0.526, "conductance_per_fOhm_m2": 0.9093, "perfect_crystal's_ballistic_conductance_per_fOhm_m2": {"lower grain": 1.71, "upper grain": 1.77}, "percent_of_channels_reflected": {"lower grain": 47.0, "upper grain": 48.7}, "percent_that_must_reflect_for_want_of_a_channel_at_the_same_wavevector_of_this_cell": {"lower grain": 12.0, "upper grain": 15.0}, "program's_estimate_of_the_k_sum's_error_in_the_conductance_percent": 0.8}, "PBEsol": {"specific_resistance_fOhm_m2": 0.508, "conductance_per_fOhm_m2": 0.9376, "perfect_crystal's_ballistic_conductance_per_fOhm_m2": {"lower grain": 1.76, "upper grain": 1.82}, "percent_of_channels_reflected": {"lower grain": 46.8, "upper grain": 48.4}, "percent_that_must_reflect_for_want_of_a_channel_at_the_same_wavevector_of_this_cell": {"lower grain": 12.0, "upper grain": 14.0}, "program's_estimate_of_the_k_sum's_error_in_the_conductance_percent": 0.6}, "LAK": {"specific_resistance_fOhm_m2": 0.561, "conductance_per_fOhm_m2": 0.8598, "perfect_crystal's_ballistic_conductance_per_fOhm_m2": {"lower grain": 1.63, "upper grain": 1.69}, "percent_of_channels_reflected": {"lower grain": 47.4, "upper grain": 49.0}, "percent_that_must_reflect_for_want_of_a_channel_at_the_same_wavevector_of_this_cell": {"lower grain": 13.0, "upper grain": 16.0}, "program's_estimate_of_the_k_sum's_error_in_the_conductance_percent": 0.6}, "PBEsol+SOC": {"specific_resistance_fOhm_m2": 0.518, "conductance_per_fOhm_m2": 0.9262, "perfect_crystal's_ballistic_conductance_per_fOhm_m2": {"lower grain": 1.75, "upper grain": 1.81}, "percent_of_channels_reflected": {"lower grain": 47.2, "upper grain": 48.8}, "percent_that_must_reflect_for_want_of_a_channel_at_the_same_wavevector_of_this_cell": {"lower grain": 12.0, "upper grain": 14.0}, "program's_estimate_of_the_k_sum's_error_in_the_conductance_percent": 0.8}}, "range_across_methods_as_percent_of_their_mean": 10.0, "resistivity_that_one_such_boundary_across_a_line_every_10_nm_would_add_uOhm_cm": {"r²SCAN": 5.26, "PBEsol": 5.08, "LAK": 5.61, "PBEsol+SOC": 5.18}, "copper_calculated_likewise": {"boundary": "Σ5 (210)[001] symmetric tilt boundary", "specific_resistance_fOhm_m2": {"r²SCAN": 0.142, "PBEsol": 0.14, "LAK": 0.146}, "this_boundary's_over_that": {"r²SCAN": 3.7, "PBEsol": 3.6, "LAK": 3.8}}, "the_boundary": {"about": "In r²SCAN, for the clean boundary in the periodic bicrystal. A bond joins atoms within 3.99 Å. An atom is disturbed if its neighbours lie, as a root mean square, over a tenth of the shortest bond from their places in either grain.", "lattice_constants_A": [3.305, 3.305, 3.305], "energy_J_m2": 0.793, "excess_volume_A3_per_A2": 0.08, "repeat's_area_A2": 76.8, "the_boundary's_plane_is": "no mirror or glide plane", "disturbed_atoms_per_nm2": 20.8, "net_bonds_missing_per_nm2": 0.0, "shortest_distances_A": {"bicrystal": {"Ta–Ta": 2.55}, "bulk": {"Ta–Ta": 2.86}}}, "its_electrons": {"method": "r²SCAN", "percent_reflected_at_0.15_eV_below_the_Fermi_level_at_it_and_0.15_eV_above": [49, 48, 48], "least_and_most_Bader_charge_e": {"between_the_crystals": {"Ta": [-0.32, 0.19]}, "in_the_lower_crystal": {"Ta": 0.0}}}, "structure": {"repeat_in_the_plane_A": [[4.6737, 0.0, 0.0], [0.0, 16.4413, 0.0]], "lower_crystal": {"fills_the_heights_below_A": 3.601, "vectors_A": [[-4.6737, 0.0, 0.0], [0.0, -5.4804, 0.0], [2.3369, 1.4947, 0.7046]], "atoms_A": [["Ta", 1.168, 4.733, 6.067]]}, "atoms_between_A": [["Ta", 3.505, 0.245, 3.951], ["Ta", 3.505, 11.206, 3.949], ["Ta", 3.505, 5.722, 3.949], ["Ta", 1.168, 1.743, 4.661], ["Ta", 1.168, 12.698, 4.653], ["Ta", 1.168, 7.221, 4.657], ["Ta", 3.505, 3.228, 5.371], ["Ta", 3.505, 14.193, 5.375], ["Ta", 3.505, 8.708, 5.375], ["Ta", 1.168, 4.726, 6.088], ["Ta", 1.168, 15.693, 6.081], ["Ta", 1.168, 10.203, 6.07], ["Ta", 3.505, 11.688, 6.782], ["Ta", 3.505, 0.744, 6.771], ["Ta", 3.505, 6.223, 6.788], ["Ta", 1.168, 13.193, 7.465], ["Ta", 1.168, 7.72, 7.478], ["Ta", 1.168, 2.22, 7.494], ["Ta", 3.505, 14.705, 8.182], ["Ta", 3.505, 3.729, 8.175], ["Ta", 3.505, 9.194, 8.202], ["Ta", 1.168, 10.696, 8.885], ["Ta", 1.168, 16.187, 8.897], ["Ta", 1.168, 5.232, 8.902], ["Ta", 3.505, 12.197, 9.584], ["Ta", 3.505, 6.72, 9.589], ["Ta", 3.505, 1.245, 9.604], ["Ta", 1.168, 13.667, 10.226], ["Ta", 1.168, 2.733, 10.315], ["Ta", 1.168, 8.223, 10.323], ["Ta", 3.505, 4.178, 10.94], ["Ta", 3.505, 15.178, 11.019], ["Ta", 3.505, 9.731, 11.032], ["Ta", 1.168, 11.152, 11.691], ["Ta", 1.168, 0.316, 11.693], ["Ta", 1.168, 5.709, 11.718], ["Ta", 3.505, 7.341, 12.357], ["Ta", 3.505, 12.678, 12.405], ["Ta", 3.505, 1.64, 12.523], ["Ta", 1.168, 14.416, 12.88], ["Ta", 1.168, 3.219, 13.156], ["Ta", 1.168, 8.582, 13.286], ["Ta", 3.505, 5.048, 13.552], ["Ta", 3.505, 10.231, 13.88], ["Ta", 3.505, 15.14, 14.206], ["Ta", 1.168, 12.25, 14.274], ["Ta", 1.168, 0.767, 14.561], ["Ta", 1.168, 5.629, 14.959], ["Ta", 3.505, 2.954, 15.009], ["Ta", 3.505, 7.78, 15.258], ["Ta", 1.168, 10.032, 15.692], ["Ta", 3.505, 12.472, 15.786], ["Ta", 1.168, 14.769, 15.96], ["Ta", 3.505, 0.608, 16.275], ["Ta", 1.168, 2.998, 16.497], ["Ta", 3.505, 5.339, 16.673], ["Ta", 1.168, 7.616, 16.953], ["Ta", 3.505, 9.959, 17.217], ["Ta", 1.168, 12.312, 17.419], ["Ta", 3.505, 14.608, 17.624], ["Ta", 1.168, 0.482, 17.87], ["Ta", 3.505, 2.825, 18.113], ["Ta", 1.168, 5.148, 18.336], ["Ta", 3.505, 7.463, 18.57], ["Ta", 1.168, 9.785, 18.843], ["Ta", 3.505, 12.125, 19.07], ["Ta", 1.168, 14.453, 19.279], ["Ta", 3.505, 0.312, 19.54], ["Ta", 1.168, 2.641, 19.754], ["Ta", 3.505, 4.986, 19.983], ["Ta", 1.168, 7.283, 20.242], ["Ta", 3.505, 9.605, 20.485], ["Ta", 1.168, 11.958, 20.711], ["Ta", 3.505, 14.269, 20.952], ["Ta", 1.168, 0.144, 21.188], ["Ta", 3.505, 2.484, 21.396], ["Ta", 1.168, 4.801, 21.646], ["Ta", 3.505, 7.116, 21.892], ["Ta", 1.168, 9.455, 22.111], ["Ta", 3.505, 11.777, 22.354], ["Ta", 1.168, 14.099, 22.598], ["Ta", 3.505, -0.008, 22.818], ["Ta", 1.168, 2.309, 23.053]], "upper_crystal": {"fills_the_heights_above_A": 23.171, "vectors_A": [[4.6737, 0.0, 0.0], [0.0, 16.4413, 0.0], [-2.3369, 2.325, 0.2349]], "atoms_A": [["Ta", 3.505, 4.965, 20.0]]}}, "run_times": ["r²SCAN relaxation between two leads, in our DFT code (143 atoms): 37 s on one H100.", "r²SCAN transmission in our DFT code (210 atoms): 375 s on one H100.", "PBEsol transmission in our DFT code (210 atoms): 263 s on one H100.", "LAK transmission in our DFT code (210 atoms): 476 s on one H100.", "PBEsol+SOC transmission in our DFT code (210 atoms): 1,478 s on one H100."]}